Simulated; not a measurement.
{"formula": "Gd2YMg3Pd2Au", "space_group": "Amm2", "property": "electric field gradients and quadrupole couplings", "method": {"name": "r²SCAN", "program": "our DFT code", "known_error": "These runs use our DFT code's usual PAW data, as the ground state did."}, "notes": ["The gradients are for atoms at rest. Vzz is the tensor's principal value of largest size. A coupling is the size of eQVzz/h, for the isotope's tabulated quadrupole moment Q (Stone, IAEA, INDC(NDS)-0833, 2021). A site's number counts its element's sites in the structure's order.", "Spin–orbit coupling is left out, which can move the gradients at and beside Gd and Au. In our tests it moved some heavy elements' by next to nothing, and Bi's in Bi₂Se₃ by over half.", "The gradient at Gd is less sure than the known error says: in our tests on three metals, Gd's was 0.4 to 1.6 times the measured one.", "The gradients are those of the magnetic state, whose order, uneven filling of the orbitals or slight distortion can give a site a gradient or an asymmetry that the structure's symmetry forbids. Where it makes a site's atoms differ, the largest is given. An NQR line leaves out the hyperfine field of that order, which would split it.", "The remaining notes are on the crystal's structure and ground state.", "r²SCAN can choose the wrong magnetic order in a metal."], "caution": "Some of these results are doubtful; see the notes after them.", "structure": {"cell": {"a": 4.084, "b": 13.042, "c": 7.501}, "sites": [["Gd", "4d", 0, 0.2075, 0], ["Y", "2a", 0, 0, 0.3779], ["Mg", "2b", 0.5, 0, 0.0402], ["Mg", "4e", 0.5, 0.1228, 0.668], ["Pd", "4e", 0.5, 0.1662, 0.2925], ["Au", "2a", 0, 0, 0.7917]], "relaxed_in": "r²SCAN", "starting_structure": "a calculated one from the Open Quantum Materials Database"}, "values": {"sites": {"Gd": {"Vzz_1e21_V_per_m2": 3.38, "asymmetry": 0.77, "isotope": "155Gd", "quadrupole_coupling_size_MHz": 104, "highest_NQR_line_MHz": 56.8}, "Y": {"Vzz_1e21_V_per_m2": 2.28, "asymmetry": 0.55}, "Mg1": {"Vzz_1e21_V_per_m2": 0.46, "asymmetry": 0.85, "isotope": "25Mg", "quadrupole_coupling_size_MHz": 2.23, "highest_NQR_line_MHz": 0.605}, "Mg2": {"Vzz_1e21_V_per_m2": -0.37, "asymmetry": 0.96, "isotope": "25Mg", "quadrupole_coupling_size_MHz": 1.77, "highest_NQR_line_MHz": 0.47}, "Pd": {"Vzz_1e21_V_per_m2": 8.13, "asymmetry": 0.19, "isotope": "105Pd", "quadrupole_coupling_size_MHz": 130, "highest_NQR_line_MHz": 38.6}, "Au": {"Vzz_1e21_V_per_m2": 7.03, "asymmetry": 0.19, "Vzz_axis": "along a", "isotope": "197Au", "quadrupole_coupling_size_MHz": 93.0, "highest_NQR_line_MHz": 46.8}}}, "ground_state": {"method": "r²SCAN", "program": "our DFT code", "energy_above_hull_meV_per_atom": 4, "magnetic_order": "antiferromagnetic"}, "notes_on_the_results": {"notes": ["By Löwdin's projections in our DFT code, Au's d orbitals hold 9.72 electrons, and dxy + dx²−y² − (dxz + dyz)/2 − dz² is −0.04, with z along the axis of Vzz. These counts move charge from anions to cations, so they compare only between sites with like neighbours, and to about 0.03 electron. A positive imbalance makes Vzz more positive, but uneven p orbitals, which aren't counted, often outweigh it.", "The gradient at Pd is what is left of large parts that cancel. In our repeats of gradients over 0.3 × 10²¹ V/m² that passed our other checks, our DFT code's and VASP's sizes differed by over a quarter at 3 of 36 sites of Pd.", "The gradient at Au is less sure than the known error says. Those of linear gold(I) were 11 to 38% too small, and those of square-planar gold(III) up to 1.9 mm/s off, most of all where the measured one is near zero.", "At Gd, Y, Mg1, Mg2 and Pd, a coarser mesh of k-points may change the gradient by up to a quarter, or by 0.04 × 10²¹ V/m² where it is small.", "Where the asymmetry is near 1, Vzz's sign and axis say little."]}, "run_times": {"this_property": ["Our DFT code, r²SCAN single point with electric field gradients (18 atoms, 576 k-points, spin-polarised): 6.7 min on 16 vCPUs (Intel Xeon).", "Our DFT code, r²SCAN single point with electric field gradients on a coarser k-mesh as a check (18 atoms, 240 k-points, spin-polarised): 2.6 min on 16 vCPUs (Intel Xeon).", "Our DFT code, r²SCAN single point (18 atoms, 240 k-points, spin-polarised): 75 s on 16 vCPUs (AMD EPYC).", "Together these used 2.8 vCPU-hours."]}}